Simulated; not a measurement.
{"formula": "TiNiGe", "space_group": "F-43m", "property": "elastic stiffness", "method": {"name": "r²SCAN, from the stresses under strains of about 1% with the atoms relaxed, at 0 K", "program": "dft", "known_error": "In our tests of r²SCAN on semiconductors and insulators without moments, the bulk modulus was typically 6% from the measured one (167 crystals), and the shear modulus 4%, mostly too high (57)."}, "notes": ["The constants are the independent ones, in Voigt's notation.", "The first three moduli are a polycrystal's, as Hill's means of Reuss's and Voigt's bounds, and they give the sound speeds and the Debye temperature. The hydrostatic bulk modulus is a single crystal's, in the limit of zero pressure. The minimum conductivity is Cahill's estimate of what vibrations alone would carry in the same solid fully disordered, at high temperature, and isn't the crystal's.", "An elastically stable crystal can still have unstable vibrations.", "The remaining notes are on the crystal's structure and ground state.", "In an intermetallic compound, boride, carbide or silicide of a transition metal, the gap in r²SCAN can be too wide as well as too narrow."], "values": {"bulk_modulus_GPa": 160, "shear_modulus_GPa": 94.1, "young_modulus_GPa": 236, "poisson_ratio": 0.25, "elastically_stable": true, "elastic_constants_GPa": {"C11": 268, "C12": 106, "C44": 104}, "density_g_per_cm3": 6.71, "hydrostatic_bulk_modulus_GPa": 160, "bulk_modulus_bounds_GPa": [160, 160], "shear_modulus_bounds_GPa": [93.5, 94.8], "universal_anisotropy_index": 0.07, "bulk_over_shear_modulus": 1.7, "young_moduli_along_x_y_z_GPa": [208, 208, 208], "linear_compressibilities_along_x_y_z_per_TPa": [2.08, 2.08, 2.08], "longitudinal_sound_speed_km_per_s": 6.52, "transverse_sound_speed_km_per_s": 3.75, "mean_sound_speed_km_per_s": 4.16, "debye_temperature_K": 505, "minimum_lattice_thermal_conductivity_W_per_m_K": 1.3}, "measured": ["Measured on NiTiGe (NiTiSi type, Pnma): density 7.11 g/cm³ (293 K, X-ray density, X-ray diffraction)."], "structure": {"cell": {"a": 5.619}, "sites": [["Ti", "4a", 0, 0, 0], ["Ni", "4c", 0.25, 0.25, 0.25], ["Ge", "4b", 0.5, 0.5, 0.5]], "relaxed_in": "r²SCAN", "starting_structure": "a calculated one from the Alexandria database"}, "ground_state": {"method": "r²SCAN", "program": "dft", "energy_above_hull_meV_per_atom": 0, "magnetic_order": "none"}, "run_times": {"this_property": ["r²SCAN relaxation in a fixed cell for the elastic constants, 2 runs (3 atoms, 11×11×11 k-mesh, 4 steps): 26 to 27 s each on 4 vCPUs (AMD EPYC)."]}}